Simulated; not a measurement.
{"property": "XPS core-level shifts at a defect", "host": "rhombohedral LaAlO₃", "formula": "LaAlO3", "space_group": "R-3c", "defect": "Si on a site of Al next to a vacancy of La", "symbol": "Si_Al–v_La(-2)", "charge": -2, "series": ["Core-level shifts of Si in rhombohedral LaAlO₃", "Core-level shifts of the host's atoms around a guest on a site of Al next to a vacancy of La in rhombohedral LaAlO₃"], "method": "Every value is calculated by DFT, and not measured, in the plane-wave PAW program VASP 6.6.1. The cell has 160 sites, on a lattice from r²SCAN in our DFT code, with one mean-value k-point, a cutoff of 410 eV and the PAW files Al_GW, La, O and Si_GW. The start is the lowest state of this charge in an earlier search of many sites, shapes and spins, in r²SCAN and HSE06. Its relaxation is in the meta-GGA r²SCAN, as a closed shell. That state's bonds, charges and core levels are used to choose at most three atoms, within 5.5 Å of the defect. On that structure, r²SCAN, the screened hybrid HSE06 and the GGA PBEsol give each one's binding energy as the difference of two total energies (ΔSCF), without and with a whole core hole. Its electron leaves the cell, the valence electrons relax, and the atoms and the other core electrons are held. The hole has no spin, and there is no spin–orbit coupling. Such an energy holds a constant of the PAW file, so only its shift is given, from a reference in the same supercell. Our own code aligns each cell with the perfect one by its far atoms' core levels, and takes out the potential of a charged defect's images, as Kumagai and Oba's point charges (Phys. Rev. B 89, 195205) in the crystal's calculated static permittivity. Bader charges are from critic2, with the smooth valence density summed in the whole density's basins, so they can differ from all-electron ones. The warm-ups start from neutral atoms' density, which in a charged cell draws a harmless warning from VASP's mixer (BRMIX).", "definitions": "A positive shift is to a higher binding energy. It's that between two peaks of one sample, with one Fermi level, in the limit of few defects. A defect that moves the Fermi level also moves all the peaks together, which isn't counted. A charged defect's own potential is counted, with no screening by free carriers or by a nearby defect of the other sign. The initial-state part is from the Kohn–Sham core level in the ground state, and the screening part is the rest, which is negative where the electrons screen the hole better than at the reference. The final state is the one that an SCF with a closed shell reached, and there are no satellites, widths or intensities. Few atoms lie beside a dilute defect, so a shift doesn't show that its peak could be seen. A small v is a vacancy.", "lab_check": "This method missed its lab check, whose mark was a mean miss of 25%. On 36 shifts of a host's atom with one or two known bonds changed, r²SCAN's mean miss was 0.63 eV, or 56% of the measured shifts' mean size (59% in HSE06 and 52% in PBEsol). Of the 34 that were measured at 0.3 eV or more, it gave 33 the right sign and 1 almost no shift, but it gave the smaller shift of Si–H in silicon the wrong sign. All are lines of O, C, Si, Ge or As, so no metal's line was checked, and none was measured at a lone defect in a bulk crystal. They are of the same bond at a surface, at an interface or in a film, where its strain, screening and charge differ. Our shift was too large in 13 of the 14 where our defect was charged (mostly O–H), and too small in 15 of the 22 where it was neutral. On 6 shifts between two forms of a guest, mostly in heavily doped or implanted samples, r²SCAN's mean miss was 2.55 eV (89%), with every sign right. Most of that miss is from two shifts in SiO₂ between forms of opposite charge, which it made about 2.5 times too large.", "known_error": "In our tests in r²SCAN, a cell about twice as large moved 35 shifts at 16 charged defects by a mean 0.02 eV (1.5% of their mean size) and at most 0.08, and 12 shifts at 6 neutral ones by a mean 0.04 eV (6%) and at most 0.15, at a deep defect in silicon. A cutoff of 600 eV with harder PAW files for the light elements moved 20 shifts by a mean 0.01 eV (0.7%). Like atoms' core levels in the perfect cells differ by up to 0.04 eV, and mostly by under 0.01, so a shift of under 0.1 eV means little. Searching 61 defects again, with three times the random moves, found a lower state at 7 of their 183 stable charges (4%).", "notes": ["In our tests on a few gas molecules, the frozen core of this PAW file for Si made Si 2p shifts about 10% larger than all-electron ΔSCF's in PySCF with bonds to F or Cl, and about 20% with bonds to O."], "lines": [{"line": "Si 2p", "atom": "Si1", "which": "the defect's own Si", "neighbours_in_r²SCAN": "6 O at 1.79 to 1.85 Å", "Bader_charge_in_r²SCAN_e": 3.22, "against": "the line of Si_Al(+1) in the same crystal", "shift_eV": {"r²SCAN": -0.3, "HSE06": -0.31, "PBEsol": -0.29}, "agreement_between_methods": "The three methods agree on the sign. They span 0.02 eV, or 7% of their mean size.", "parts_in_r²SCAN_eV": {"initial_state": -0.31, "screening": 0.01}, "alignment_and_images_included_in_r²SCAN_eV": -0.57, "reference_sites_in_r²SCAN": [{"neighbours": "6 O at 1.81 Å", "Bader_charge_e": 3.22}]}, {"line": "O 1s", "atom": "O2", "which": "the O whose bonds the defect changes most, or one of several such, which is on or near a site of its own, 1.8 Å from the nearest part of the defect", "neighbours_in_r²SCAN": "1 Si at 1.79 Å, 1 Al at 1.96 Å and 3 La at 2.52 to 2.75 Å", "Bader_charge_in_r²SCAN_e": -1.56, "against": "the line of O in the perfect crystal", "shift_eV": {"r²SCAN": 0.07, "HSE06": 0.05, "PBEsol": 0.05}, "agreement_between_methods": "The three methods agree that it's within 0.1 eV of zero. They span 0.02 eV.", "parts_in_r²SCAN_eV": {"initial_state": -0.02, "screening": 0.09}, "alignment_and_images_included_in_r²SCAN_eV": -0.45, "reference_sites_in_r²SCAN": [{"neighbours": "2 Al at 1.90 Å and 4 La at 2.52 to 2.85 Å", "Bader_charge_e": -1.55}]}, {"line": "O 1s", "atom": "O8", "which": "of the O at and around the defect, the one with the largest initial-state shift, which is on or near a site of its own, 2.7 Å from the nearest part of the defect", "neighbours_in_r²SCAN": "2 Al at 1.85 to 1.86 Å and 3 La at 2.59 to 2.67 Å", "Bader_charge_in_r²SCAN_e": -1.56, "against": "the line of O in the perfect crystal", "shift_eV": {"r²SCAN": -0.47, "HSE06": -0.49, "PBEsol": -0.45}, "agreement_between_methods": "The three methods agree on the sign. They span 0.04 eV, or 9% of their mean size.", "parts_in_r²SCAN_eV": {"initial_state": -0.58, "screening": 0.11}, "alignment_and_images_included_in_r²SCAN_eV": -0.44, "reference_sites_in_r²SCAN": [{"neighbours": "2 Al at 1.90 Å and 4 La at 2.52 to 2.85 Å", "Bader_charge_e": -1.55}]}], "structure_in_r²SCAN": {"shape": "One Si lies on a 6-fold site of Al, with 6 O at 1.79 to 1.85 Å. A 12-fold site of La is empty, 3.24 Å from the Si.", "largest_force_eV_per_Å": 0.03, "triplet_above_the_closed_shell_at_this_structure_and_k_point_eV": 4.56, "nearest_and_most_shifted_atoms": {"columns": "atom, x, y and z (Å from the defect's middle), Bader charge (e), and initial-state shift (eV; La 3d, O 1s and Si 2p) from its own site in the perfect crystal, or for one of the defect's own atoms from its reference", "rows": ["Si1 0.001 -0.001 1.620 +3.22 -0.31", "O2 0.119 -1.515 0.683 -1.56 -0.02", "O3 1.250 0.873 0.690 -1.56 -0.01", "O4 -1.383 0.659 0.700 -1.56 +0.00", "O5 1.356 -0.624 2.713 -1.56 +0.08", "O6 -0.136 1.470 2.735 -1.56 +0.09", "O7 -1.205 -0.867 2.725 -1.56 +0.08", "O8 -1.329 2.305 -1.611 -1.56 -0.58", "O9 -1.329 -2.318 -1.623 -1.56 -0.56", "O10 2.674 -0.007 -1.602 -1.56 -0.56", "O11 1.325 -0.920 -3.887 -1.55 -0.44", "O12 -1.472 -0.681 -3.898 -1.55 -0.43", "O13 0.132 1.621 -3.904 -1.55 -0.42", "O14 -2.882 -0.008 -1.596 -1.55 -0.30", "O15 1.447 2.494 -1.616 -1.55 -0.30", "O16 1.448 -2.504 -1.604 -1.55 -0.29", "La17 0.001 -3.105 2.748 +2.14 -0.30", "La18 2.689 1.553 2.748 +2.14 -0.30"]}, "references": {"Si_Al(+1)": "One Si lies on a 6-fold site of Al, with 6 O at 1.81 Å."}, "primitive_cell_Å": ["-2.6844 1.5498 4.3704", "-2.6844 -1.5498 -4.3704", "0.0000 -3.0997 4.3704"], "supercell_matrix": [[-1, 1, -1], [-1, 1, 3], [3, 1, -1]], "nearest_image_Å": 13.1}, "run_times": ["r²SCAN relaxation in VASP, with core levels and a triplet's single point, 2 runs (159 to 160 atoms): 1,784 to 2,173 s each on 16 vCPUs (AMD EPYC).", "r²SCAN relaxation of the perfect cell in VASP, with core levels (160 atoms): 335 s on 16 vCPUs (Intel Xeon).", "r²SCAN single point in VASP, and its Bader charges in critic2, 3 runs (159 to 160 atoms): 316 to 485 s each on 16 vCPUs (AMD EPYC, Intel Xeon).", "r²SCAN single points without a core hole and with each, in VASP, from a semilocal warm-up, 3 runs (159 to 160 atoms): 681 to 1,180 s each on 16 vCPUs (AMD EPYC, Intel Xeon).", "HSE06 single point without a core hole, in VASP, from a semilocal warm-up, 3 runs (159 to 160 atoms): 1,859 to 2,598 s each on 16 vCPUs (AMD EPYC, Intel Xeon).", "HSE06 single point with a core hole, in VASP, from a semilocal warm-up, 5 runs (159 to 160 atoms): 1,308 to 2,583 s each on 16 vCPUs (AMD EPYC, Intel Xeon).", "PBEsol single points without a core hole and with each, in VASP, from a semilocal warm-up, 3 runs (159 to 160 atoms): 439 to 1,425 s each on 16 vCPUs (AMD EPYC, Intel Xeon).", "PBEsol single point without a core hole, in VASP, from a semilocal warm-up (160 atoms): 353 s on 16 vCPUs (AMD EPYC)."]}